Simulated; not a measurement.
{"formula": "Li2ZnGeO4", "space_group": "Pmn2_1", "property": "phonon spectrum", "method": {"name": "harmonic phonons by finite displacements in r²SCAN", "program": "The DFT code for the forces and phonopy 4.13 for the interpolation, with our own scripts for the force constants and sums", "known_error": "In our tests of r²SCAN on insulators without moments, the highest optical frequency at Γ, without any longitudinal shift, was typically 1.3% from the measured one (91 crystals) and the entropy at 298 K 1.2% (62), with nine in ten within about 6 and 4%, but one soft polar mode was 30% too low."}, "notes": ["The force constants are from frozen waves at 8 distinct wavevectors, on a superlattice that is at least 10 Å across.", "The LO–TO splitting is from Born charges and ε∞ found by perturbation theory with r²SCAN.", "The optical frequencies at Γ are without the shift of the longitudinal modes.", "The sums over the modes are given whether or not the crystal survives to each temperature, and leave out anharmonicity and thermal expansion.", "An instability between the calculated wavevectors could be missed, as could a weak one to a uniform strain.", "The Debye temperature is that of a Debye spectrum with the same mean frequency, and can lie far from the usual one, which rests on the sound waves.", "The dispersion's lines are in the reciprocal axes of the conventional cell, and run from Γ up to the wave that doubles the primitive cell. A point with * is interpolated, which is least sure for the lowest branches, and can make a real mode imaginary. At ζ = 0 the longitudinal modes have their shift for that direction.", "Wavevectors q are in the reciprocal axes of the conventional cell.", "The remaining notes are on the crystal's structure and ground state.", "The gap in r²SCAN is typically 20 to 30% too narrow, by our tests."], "values": {"has_imaginary_modes": false, "highest_frequency_cm-1": 803, "optical_frequencies_at_gamma_cm-1": [96, 129, 130, 149, 184, 191, 196, 204, 205, 223, 285, 289, 319, 320, 346, 361, 385, 402, 409, 415, 419, 435, 438, 440, 442, 446, 451, 456, 468, 468, 482, 489, 489, 497, 504, 519, 534, 693, 704, 706, 712, 712, 738, 739, 762], "highest_longitudinal_frequency_at_gamma_cm-1": 803, "frequencies_at_zone_boundary_cm-1": {"q = (0, 1/2, 0)": [68, 73, 92, 104, 116, 133, 156, 174, 181, 191, 195, 208, 215, 262, 295, 326, 327, 331, 347, 393, 406, 410, 414, 427, 432, 432, 436, 445, 445, 452, 455, 463, 478, 482, 490, 497, 503, 505, 539, 623, 694, 705, 707, 714, 718, 744, 763, 786], "q = (1/2, 0, 0)": [84, 84, 87, 87, 157, 157, 165, 165, 194, 194, 201, 201, 267, 267, 315, 315, 336, 336, 354, 354, 379, 379, 417, 417, 435, 435, 452, 452, 460, 460, 466, 466, 483, 483, 496, 496, 508, 508, 540, 540, 704, 704, 711, 711, 739, 739, 787, 787], "q = (0, 0, 1/2)": [86, 86, 94, 94, 122, 122, 154, 154, 180, 180, 198, 198, 218, 218, 296, 296, 297, 297, 386, 386, 411, 411, 418, 418, 449, 449, 458, 458, 460, 460, 468, 468, 490, 490, 504, 504, 516, 516, 538, 538, 699, 699, 713, 713, 749, 749, 770, 770], "q = (1/2, 1/2, 0)": [101, 101, 102, 102, 151, 151, 173, 173, 190, 190, 196, 196, 261, 261, 318, 318, 329, 329, 342, 342, 407, 407, 414, 414, 423, 423, 446, 446, 452, 452, 460, 460, 479, 479, 493, 493, 511, 511, 565, 565, 704, 704, 714, 714, 747, 747, 769, 769], "q = (0, 1/2, 1/2)": [101, 101, 114, 114, 123, 123, 172, 172, 179, 179, 199, 199, 218, 218, 265, 265, 285, 285, 391, 391, 411, 411, 432, 432, 432, 432, 453, 453, 460, 460, 461, 461, 501, 501, 502, 502, 513, 513, 560, 560, 699, 699, 730, 730, 739, 739, 766, 766], "q = (1/2, 0, 1/2)": [110, 110, 116, 116, 146, 146, 163, 163, 172, 172, 187, 187, 248, 248, 295, 295, 325, 325, 337, 337, 392, 392, 420, 420, 445, 445, 460, 460, 469, 469, 480, 480, 495, 495, 499, 499, 512, 512, 540, 540, 704, 704, 712, 712, 759, 759, 767, 767], "q = (1/2, 1/2, 1/2)": [112, 112, 118, 118, 164, 164, 173, 173, 180, 180, 188, 188, 231, 231, 274, 274, 334, 334, 341, 341, 404, 404, 415, 415, 439, 439, 442, 442, 458, 458, 463, 463, 490, 490, 505, 505, 532, 532, 554, 554, 710, 710, 725, 725, 748, 748, 761, 761]}, "dispersion_cm-1": {"(ζ, 0, 0)": {"ζ = 0": [0, 0, 0, 96, 129, 130, 149, 184, 191, 204, 205, 207, 223, 289, 289, 319, 320, 346, 362, 385, 402, 414, 415, 419, 438, 440, 440, 442, 446, 451, 456, 468, 482, 489, 489, 497, 505, 519, 535, 542, 704, 706, 712, 712, 738, 739, 762, 801], "ζ = 1/4*": [43, 43, 91, 114, 122, 134, 148, 180, 199, 203, 211, 211, 218, 295, 296, 308, 331, 344, 349, 380, 391, 392, 415, 425, 433, 435, 449, 450, 451, 455, 465, 468, 480, 487, 493, 493, 499, 527, 531, 542, 704, 705, 711, 712, 739, 739, 770, 798], "ζ = 1/2": [84, 84, 87, 87, 157, 157, 165, 165, 194, 194, 201, 201, 267, 267, 315, 315, 336, 336, 354, 354, 379, 379, 417, 417, 435, 435, 452, 452, 460, 460, 466, 466, 483, 483, 496, 496, 508, 508, 540, 540, 704, 704, 711, 711, 739, 739, 787, 787]}, "(0, ζ, 0)": {"ζ = 0": [0, 0, 0, 96, 129, 130, 149, 186, 191, 196, 205, 205, 223, 285, 289, 319, 320, 346, 361, 385, 402, 409, 417, 419, 435, 438, 440, 442, 446, 451, 463, 468, 468, 482, 489, 496, 505, 516, 535, 609, 693, 704, 706, 712, 718, 739, 753, 803], "ζ = 1/4*": [44, 46, 82, 96, 121, 131, 163, 170, 184, 194, 200, 207, 213, 276, 292, 323, 323, 339, 352, 393, 399, 409, 422, 423, 431, 433, 438, 446, 448, 452, 459, 468, 474, 482, 487, 489, 506, 511, 538, 617, 694, 705, 706, 714, 717, 742, 756, 796], "ζ = 1/2": [68, 73, 92, 104, 116, 133, 156, 174, 181, 191, 195, 208, 215, 262, 295, 326, 327, 331, 347, 393, 406, 410, 414, 427, 432, 432, 436, 445, 445, 452, 455, 463, 478, 482, 490, 497, 503, 505, 539, 623, 694, 705, 707, 714, 718, 744, 763, 786]}, "(0, 0, ζ)": {"ζ = 0": [0, 0, 0, 96, 129, 130, 149, 184, 191, 196, 204, 213, 223, 285, 289, 320, 325, 346, 361, 385, 403, 409, 415, 419, 435, 438, 442, 445, 451, 456, 468, 468, 482, 489, 489, 497, 505, 519, 534, 555, 693, 706, 706, 712, 738, 738, 762, 798], "ζ = 1/4*": [51, 52, 97, 98, 119, 127, 147, 167, 189, 193, 198, 202, 205, 265, 294, 297, 298, 333, 374, 393, 411, 412, 413, 419, 443, 445, 450, 451, 452, 463, 467, 468, 487, 492, 492, 499, 507, 525, 528, 551, 695, 704, 708, 715, 741, 746, 758, 790], "ζ = 1/2": [86, 86, 94, 94, 122, 122, 154, 154, 180, 180, 198, 198, 218, 218, 296, 296, 297, 297, 386, 386, 411, 411, 418, 418, 449, 449, 458, 458, 460, 460, 468, 468, 490, 490, 504, 504, 516, 516, 538, 538, 699, 699, 713, 713, 749, 749, 770, 770]}}, "density_of_states": {"bin_width_cm-1": 50, "percent_of_modes": [0, 4, 8, 11, 4, 5, 6, 5, 14, 17, 8, 2, 0, 1, 11, 5, 0]}, "mean_frequency_cm-1": 405, "mean_frequency_by_element_cm-1": {"Li": 438, "Zn": 186, "Ge": 296, "O": 470}, "debye_temperature_of_the_mean_frequency_K": 776, "widest_gap_cm-1": 70, "branch_groups": [{"branches": 40, "range_cm-1": [0, 623], "kinetic_energy_percent": {"O": 43, "Li": 30, "Zn": 15, "Ge": 12}}, {"branches": 8, "range_cm-1": [693, 803], "kinetic_energy_percent": {"O": 85, "Ge": 13}}], "zero_point_energy_meV_per_atom": 75.3, "vibrational_free_energy_meV_per_atom": {"50 K": 75, "100 K": 74, "200 K": 67, "298 K": 54, "600 K": -22, "1000 K": -177}, "vibrational_entropy_J_per_K_mol_atoms": {"50 K": 0.8, "100 K": 3.5, "200 K": 10.1, "298 K": 16.4, "600 K": 30.8, "1000 K": 42.9}, "isochoric_heat_capacity_J_per_K_mol_atoms": {"50 K": 2.0, "100 K": 6.0, "200 K": 13.5, "298 K": 17.9, "600 K": 22.7, "1000 K": 24.1}, "isochoric_specific_heat_at_298_K_J_per_g_K": 0.665, "mean_on_site_force_constant_N_per_m": {"Li": 82, "Zn": 182, "Ge": 590, "O": 245}, "rms_displacement_along_one_axis_at_298_K_Å": {"Li": 0.102, "Zn": 0.085, "Ge": 0.07, "O": 0.083}, "rms_displacement_along_one_axis_at_0_K_Å": {"Li": 0.078, "Zn": 0.043, "Ge": 0.036, "O": 0.055}, "rms_displacement_by_axis_at_298_K_Å": {"Li": {"a": 0.102, "b": 0.098, "c": 0.105}, "Zn": {"a": 0.077, "b": 0.089, "c": 0.087}, "Ge": {"a": 0.066, "b": 0.07, "c": 0.072}, "O": {"a": 0.081, "b": 0.083, "c": 0.085}}}, "structure": {"cell": {"a": 6.229, "b": 5.466, "c": 5.024}, "sites": [["Li", "4b", 0.2491, 0.1663, 0], ["Zn", "2a", 0, 0.3329, 0.4984], ["Ge", "2a", 0, 0.6701, 0.9941], ["O", "2a", 0, 0.3643, 0.1062], ["O", "2a", 0, 0.6699, 0.6437], ["O", "4b", 0.2307, 0.8248, 0.1091]], "relaxed_in": "r²SCAN", "starting_structure": "a calculated one from the Materials Cloud three-dimensional crystals database, as copied in the data set Massive Atomic Diversity"}, "ground_state": {"method": "r²SCAN", "program": "dft", "energy_above_hull_meV_per_atom": 0, "magnetic_order": "none"}, "notes_on_the_results": {"notes": ["The zone's boundary is listed only where a wave doubles the cell. The softest mode there has 39% of its kinetic energy on Zn, 34% on Ge and 25% on O, and moves the atoms mostly along a. Zn moves furthest."]}, "run_times": {"this_property": ["r²SCAN single point, 29 runs (16 atoms, 64 k-points): 12 to 18 s each on 4 vCPUs (AMD EPYC), summing to 7.1 min.", "r²SCAN single point, 90 runs (32 atoms, 32 k-points): 6 to 16 s each on 16 vCPUs, summing to 15 min.", "r²SCAN DFPT permittivity and Born charges with their ground state (16 atoms, 54 k-points, further k-points of its own for the field's response): 14 s on 16 vCPUs (AMD EPYC).", "phonopy, phonon spectrum and thermal properties from given force constants (16 atoms): 3 s on 4 vCPUs (AMD EPYC).", "phonopy, phonon density of states from given force constants (16 atoms): 3 s on 4 vCPUs (Intel Xeon).", "phonopy, phonon dispersion from given force constants (16 atoms): 2 s on 4 vCPUs (AMD EPYC).", "Together these used 4.5 vCPU-hours."]}}